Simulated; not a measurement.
{"formula": "Ba6Sb2N", "space_group": "Cmce", "property": "band gap", "method": {"name": "HSE06, without phonons or spin–orbit coupling", "program": "dft", "known_error": "In our tests HSE06 left no gap in two magnets that are measured to have one of about 1 eV or more."}, "notes": ["The calculation keeps the crystal's symmetry, so it could miss a gap that needs orbitals or charges to order, or atoms to pair."], "caution": "The crystal's structure or ground state is in some doubt; see the notes after the results.", "values": {"band_gap_eV": 0.0}, "structure": {"cell": {"a": 11.063, "b": 13.648, "c": 9.682}, "sites": [["Ba", "8f", 0, 0.0745, 0.2839], ["Ba", "16g", 0.1661, 0.1341, 0.9337], ["Sb", "8f", 0, 0.1835, 0.624], ["N", "4a", 0, 0, 0]], "relaxed_in": "r²SCAN+rVV10", "starting_structure": "a calculated one from the Alexandria database"}, "ground_state": {"method": "r²SCAN+rVV10", "program": "dft", "energy_above_hull_meV_per_atom": 33, "band_gap_eV": 0.0, "band_gap_with_spin_orbit_eV": 0.0, "magnetic_order": "ferromagnetic", "kind_of_order_is_decided_in_this_method": false}, "notes_on_the_results": {"notes": ["Neither spin has a gap at the Fermi level in HSE06.", "The remaining notes are on the crystal's structure and ground state.", "The crystal's relaxation moved far from the starting structure.", "The crystal's relaxation began in space group P2_1/c with 18 atoms in the primitive cell, and ended within 0.03 Å of the higher symmetry of space group Cmce.", "The magnetic order is undecided, since a rougher run with opposed spins, which are slight within the atomic spheres, ended near or below parallel spins and wasn't followed up. DFT often gives a metal weak moments that the real one lacks, so this one's may not be real."]}, "run_times": {"this_property": ["HSE06 single point with band energies (18 atoms, 20 k-points, bands at 13 k-points, spin-polarised): 2.9 min on 32 vCPUs (Intel Xeon)."]}}